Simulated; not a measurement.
{"formula": "Cs4PbO4", "space_group": "P2_1/c", "property": "Bader charges", "method": {"name": "r²SCAN+rVV10, with Bader's analysis of the density", "program": "our DFT code", "known_error": "In our tests on over 100 crystals, our DFT code's and VASP's mean charges of an element differed by 0.01 e in the median, and by about 0.3 e at most, in perchlorates, where our DFT code's match a calculation with all the electrons."}, "notes": ["A Bader charge is not an oxidation state: in a salt it's usually smaller, and in an alloy it also counts how the atoms share the space.", "Our own script averages the atoms' charges, and gives any maximum of the density on a bond between two like atoms of a non-metal or metalloid to those atoms.", "The values leave out spin–orbit coupling.", "The remaining notes are on the crystal's structure and ground state.", "The gap in r²SCAN+rVV10 is typically 20 to 30% too narrow, by our tests."], "caution": "The crystal's structure or ground state is in some doubt; see the notes after the results.", "structure": {"cell": {"a": 11.854, "b": 7.273, "c": 11.62, "beta": 111.54}, "sites": [["Cs", "4e", 0.0682, 0.0759, 0.2119], ["Cs", "4e", 0.1568, 0.6155, 0.0713], ["Cs", "4e", 0.3772, 0.6778, 0.8942], ["Cs", "4e", 0.4161, 0.1818, 0.7852], ["Pb", "4e", 0.2376, 0.1188, 0.9879], ["O", "4e", 0.0727, 0.2271, 0.9787], ["O", "4e", 0.2024, 0.5203, 0.3216], ["O", "4e", 0.3239, 0.5447, 0.6438], ["O", "4e", 0.3523, 0.1581, 0.5001]], "relaxed_in": "r²SCAN+rVV10", "starting_structure": "a calculated one from the Materials Project"}, "values": {"mean_charges_e": {"Cs": 0.81, "Pb": 1.77, "O": -1.26}, "mean_basin_volumes_Å3": {"Cs": 34.9, "Pb": 18.8, "O": 18.6}}, "ground_state": {"method": "r²SCAN+rVV10", "program": "our DFT code", "energy_above_hull_meV_per_atom": 0, "magnetic_order": "none"}, "notes_on_the_results": {"notes": ["The remaining notes are on the crystal's structure and ground state.", "Only estimates put some other structures of this formula higher, so one may still be lower. They rest partly on a stored DFT result in our DFT code's r²SCAN, shifted by a fit to the scale of our DFT code's r²SCAN+rVV10, and partly on a structure that a learned potential relaxed, and DFT didn't."]}, "run_times": {"this_property": ["Our DFT code, r²SCAN+rVV10 single point with Bader charges (36 atoms, 48 k-points): 35 s on 16 vCPUs (AMD EPYC)."]}}